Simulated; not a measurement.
{"formula": "CaAs2O6", "space_group": "P-31m", "property": "point defect", "of": {"defect": "La on Ca's site"}, "method": {"name": "r²SCAN supercell at one k-point, searched from several starting structures in PBEsol, corrected for its size, and set against HSE06's band edges", "program": "VASP 6.6.1, with our DFT code for the band edges and the permittivity, and pydefect 0.10.1 for the correction", "known_error": "Twenty donors' levels were 0.15 eV from measured ones on average, but the seven deeper than 0.1 eV were 0.4 off and the worst 1.4; formation energies were 0.5 eV off for Schottky and Frenkel pairs, nearly all in halides, and a like calculation of neutral oxygen vacancies was 0.8 eV off."}, "notes": ["Charges from +1 to −1 were calculated, in a supercell of 72 atoms whose images lie 9.7 Å apart. There, at one mean-value k-point, away from Γ, VASP relaxed nine defect structures with PBEsol, and then, with r²SCAN, the best at each charge that the defect held. A relaxation stops, often at its first step in the second functional, once it is predicted to gain under 4 meV more in the first or 8 meV in the second, and that gain is counted. One that runs out of steps may have up to 50 meV left. The size correction (after Kumagai and Oba) uses a static permittivity of 7.0 to 11.1 by axis.", "The remaining notes are on the crystal's structure and ground state.", "The gap in r²SCAN is typically 20 to 30% too narrow, by our tests."], "caution": "Some of these results are doubtful; see the notes after them.", "values": {"host_band_gap_eV": 5.71, "stable_charges": null, "transition_levels": [{"charges": "+1/0", "above_valence_band_eV": null, "below_conduction_band_eV": null}, {"charges": "0/-1", "above_valence_band_eV": null, "below_conduction_band_eV": null}], "formation_energy_with_fermi_level_at_valence_band_top_eV": {"+1": -2.91, "0": null, "-1": 7.52}, "formation_energy_with_fermi_level_in_mid_gap_eV": -0.06, "growth_for_these_energies": {"favours_the_defect": "most", "chemical_potentials_from_elements_at_0_K_eV": {"La": -9.73, "Ca": -7.78}, "in_equilibrium_with": ["solid AsO₂ from the Materials Project", "solid LaAsO₄ from the Materials Project"]}, "unpaired_electrons": {"+1": 0, "0": 1, "-1": 0}}, "structure": {"cell": {"a": 4.841, "c": 5.098}, "sites": [["Ca", "1a", 0, 0, 0], ["As", "2d", "1/3", "2/3", 0.5], ["O", "6k", 0.3769, 0, 0.2981]], "relaxed_in": "r²SCAN", "starting_structure": "a calculated one from the Materials Project"}, "ground_state": {"method": "r²SCAN", "program": "our DFT code", "energy_above_hull_meV_per_atom": 0, "magnetic_order": "none"}, "notes_on_the_results": {"notes": ["Aligned by the mean electrostatic potential, HSE06's valence-band top lies 0.85 eV below r²SCAN's, and its conduction-band bottom 0.41 eV above r²SCAN's, whose gap is 4.45 eV with the supercell's settings. Unless it is said below, a deep level stays put while those edges move, so its depth changes by that edge's shift.", "The charges' crossing (+1/−1) lies 5.21 eV above the valence-band top.", "At a charge of +1, it has 6 O at 2.41 Å, where Ca had 6 O at 2.37 Å. At a charge of −1, it has 6 O at 2.21 to 2.51 Å, where Ca had 6 O at 2.37 Å. At a charge of 0 the defect has the localised electron. 31% of its orbital is on one As, with 60% in all on six O nearby. The As's 6 bonds to O, of 1.83 Å, lengthen by between 0.09 and 0.16 Å.", "The following capture's numbers are only for information, and aren't settled, since the energy of one of its two charges isn't. At a charge of 0 the defect can capture a hole from the valence-band top, which frees 4.89 eV. The atoms then move, by 1.8 amu^½ Å in mass-weighted distance, and give 1.58 eV to phonons, so the emission peaks at 3.31 eV. Of that relaxation, 0.34 eV is the correction for the cell's size, mostly for the ions' polarisation beyond it. The motion and its forces are only those within the cell. By the forces that set off that motion, the phonons' mean energy is 71 meV, and so the Huang–Rhys factor is 22. That makes the band 0.79 eV wide at half its height in the cold, and 0.84 eV at 300 K. The two states' parabolas cross 1.7 eV up, which is the classical barrier to capture without light. Any error in HSE06's gap passes into these energies.", "Where La has a partly filled d or f shell, its levels are less sure, since r²SCAN misplaces such a shell. At a charge of −1 the extra electrons spread widely from each of the search's usual starting structures that settled in PBEsol, whose conduction band lies too low. So four distorted starting structures were relaxed again at a k-point where that band lies 0.56 eV higher. The lowest structure that kept those electrons localised was relaxed in r²SCAN at the usual k-point, and kept them there too.", "At a charge of 0 the electron is loosely trapped. In our tests such ones came out up to 1.1 eV deeper than in HSE06, so that charge's energy and levels aren't settled.", "These numbers aren't settled, and are only for information. The charges that came out stable are +1, 0 and −1. With the Fermi level at the valence-band top, the formation energy came out at 1.98 eV at a charge of 0. A localised carrier's energy is from an orbital of the distorted cell without it, and moves with its band edge from r²SCAN to HSE06. Counted from the valence-band top, the runs put the level (+1/0) at 4.89 eV and the level (0/−1) at 5.54 eV.", "O₂ is taken as no richer than at 1000 K and 1 bar, and all else is at 0 K. With the Fermi level less than 2.91 eV above the valence-band top its energy is below zero, so it would form until it had pushed the Fermi level back.", "Only the nearest neighbours are listed, so longer bonds may be left out. HSE06 often makes so wide a gap too narrow, by a few tenths of an eV or, in the widest, by over 2 eV, so levels may lie further from one edge or both than is given, and one just inside the true gap may be missed. The edges' error also passes into the formation energies of charged states, and of those with a shallow or localised carrier."]}, "run_times": {"this_property": ["Our DFT code, r²SCAN single point (9 atoms, 5×5×5 k-mesh): 6 s on 4 vCPUs (AMD EPYC).", "Our DFT code, HSE06 single point with band energies (9 atoms, 4×4×4 k-mesh, bands at 4 k-points): 21 s on 16 vCPUs (AMD EPYC).", "Our DFT code, r²SCAN single point with band energies (9 atoms, 6×6×6 k-mesh, bands at 4 k-points): 7 s on 4 vCPUs (AMD EPYC).", "Our DFT code, r²SCAN DFPT Γ-point phonons, permittivity and Born charges with their ground state (9 atoms, 5×5×5 k-mesh, further k-points of its own for the field's response): 11 s on 16 vCPUs (AMD EPYC).", "pydefect, finite-size charge corrections, 13 runs: 2 to 3 s each on 4 vCPUs, summing to 27 s.", "Its runs, timed or not, include those on the perfect crystal, and any on an element, but not those behind its hull of competing phases."]}}